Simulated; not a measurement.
{"material": "amorphous SiO₂/largely crystalline HfO₂ with an oxide layer of 75% Tc and 25% Na", "family": "dipole layers between amorphous silica and largely crystalline hafnia", "design": {"dopant": "Na", "codopant": "Tc", "share": 75}, "added_cations_1e14_per_cm2": {"Na": 1.81, "Tc": 5.44}, "method": "Learned potentials made this structure. NEP89 quenched the two films, and PET-MAD relaxed them, and then, with every mass set to 25 u, melted the middle of the stack at 5000 K, held it at 3200 K for 4.5 ps, cooled it to 1400 K in 9 ps and then to 100 K, and relaxed it. r²SCAN at 500 eV (PAW, Γ point, dipole correction) then relaxed it for up to 12 steps, towards 0.12 eV/Å. Atoms tagged 0 stayed where the potentials put them, and those tagged 2 moved as one body. The undoped stacks' and crystalline oxides' values were calculated beforehand in the DFT code, with the same PAW files. A threshold shift is the vacuum step of a blank, which is the same stack with a layer of HfO₂, less this stack's. In trials with Tc alone, no chain of bonds joined the silica to the hafnia in 8 of 11 cells. The shift of such a cell is that of two separate faces with the oxide between them, and not of a bonded gate stack.", "check_against_measurements": "This method missed its check: for six elements, differences between mean shifts were 0.32 V off, where 0.25 was allowed and predicting no change gives 0.44. That supports a large change's direction, and not its size. The other quantities are unchecked. No measured shift was compared for Na. No measured shift was compared for Tc.", "limits": "There is no silicon channel, gate metal or fixed charge, and the layer was put at the interface by hand. The potentials have no explicit long-range electrostatics. PET-MAD's energies favour large dipoles more than r²SCAN's do, so it probably exaggerates differences between layers. The slab's free faces can set its gap. The melt's height is fixed by an assumed volume for each oxide, which the added thickness mostly repeats.", "note": "This is one small glass. Its step scatters from glass to glass by 0.6 to 1.2 V, depending on the layer, so only the mean of many is a prediction. A state's shares are as the DFT code divides it among the atoms, and another division would give other shares.", "zero_of_the_shifts": "The blank only adds HfO₂ to HfO₂, which should shift nothing, yet its vacuum step lies 0.26 ± 0.05 V from that of the stack with no layer, for an unknown cause. So the zero of these shifts is unsure by about that much, and those from the blank were mostly more negative than the measured ones.", "left_out_of_the_mean_because": "the gap was under 0.2 eV", "r2SCAN": {"vacuum_step_hafnia_less_silica_eV": 1.221, "slab_gap_eV": 0.008, "highest_filled_state_shares": {"O": 0.86, "Si": 0.01, "Hf": 0.03, "Tc": 0.11, "Na": 0.0}, "lowest_empty_state_shares": {"O": 0.62, "Si": 0.02, "Hf": 0.01, "Tc": 0.35, "Na": 0.0}, "threshold_shift_V": -3.043, "largest_force_left_eV_per_angstrom": 0.47, "dopants": {"Na": {"effective_coordination_number": 5.09, "oxygen_bond_angstrom": 2.488, "share_of_its_oxygens_on_Si": 0.64, "share_of_its_oxygens_on_Hf": 0.0}, "Tc": {"effective_coordination_number": 3.9, "oxygen_bond_angstrom": 1.727, "share_of_its_oxygens_on_Si": 0.24, "share_of_its_oxygens_on_Hf": 0.36}}, "Si_O_Si_bridges": 43, "oxygens_on_one_Si": 10, "O_O_bonds": 0}, "structure_from_the_learned_potentials": {"cell_angstrom": [10.5, 10.5, 31.0], "elements": "O O Si O O O O O O Si Si Si Si O O Si O Si O O O Si Si O O Si O O Si O O O O Si O Si Si O O Si O O O O O O O O Si O O O Si O O O O Si Si Si Si O Si Si O O O O O Si O O Hf O O Hf O Hf Hf O O O Hf Hf O O Hf O Hf O Hf O O O Hf O Hf O O O O O Hf O O O O O O O O O O O O O O O O Hf O O Hf Hf O O O Hf O O Hf Hf O O O Hf O O Hf Hf O Hf Hf Hf Tc O O O O O O Tc O O Tc O Tc O Tc O Na O O O O O O O O O O Tc Na O", "tags": "110010010100100011101110111010101001111001101001011001010110000100111010212121212121211122222212111112212222111211112111111211222211222212212122111111111111111111111111111111", "positions_angstrom": [[4.23, 5.353, 11.974], [4.436, 8.592, 9.745], [0.344, 5.976, 6.062], [9.718, 9.804, 5.251], [4.923, 2.407, 10.282], [4.152, 6.838, 7.749], [7.251, 0.693, 5.135], [9.612, 4.605, 10.856], [0.529, 8.757, 7.369], [8.066, 0.476, 10.697], [0.458, 9.596, 8.741], [3.5, 6.407, 6.322], [5.734, 5.989, 12.318], [6.832, 5.11, 6.612], [0.654, 3.058, 7.794], [5.507, 4.121, 6.48], [6.947, 10.373, 9.619], [9.406, 8.494, 11.028], [7.954, 5.54, 9.024], [6.113, 8.684, 7.754], [2.877, 2.098, 8.668], [4.068, 3.139, 9.096], [8.275, 5.557, 10.625], [4.323, 5.068, 5.865], [0.366, 8.237, 11.727], [1.807, 8.129, 10.999], [6.1, 5.919, 13.856], [5.189, 3.599, 7.988], [1.239, 2.032, 8.896], [5.562, 2.706, 5.608], [6.902, 5.206, 11.432], [8.28, 10.356, 7.338], [7.096, 1.387, 11.777], [6.818, 10.139, 8.021], [4.544, 0.043, 5.218], [2.873, 5.203, 11.129], [5.921, 6.948, 15.195], [5.012, 10.141, 11.852], [9.654, 9.004, 9.493], [5.759, 1.071, 5.772], [3.595, 9.379, 7.369], [5.624, 7.523, 11.768], [3.26, 4.426, 9.716], [9.48, 6.137, 6.992], [9.488, 3.599, 15.526], [8.721, 3.647, 7.342], [3.735, 7.748, 5.36], [1.704, 9.103, 9.691], [0.486, 8.895, 5.735], [0.924, 2.617, 10.367], [8.664, 7.071, 11.033], [1.92, 6.02, 6.54], [4.563, 8.34, 8.173], [10.164, 2.942, 12.841], [1.916, 9.595, 5.29], [2.167, 6.583, 10.527], [0.292, 7.362, 5.166], [4.579, 8.651, 11.357], [9.767, 2.477, 14.346], [8.717, 0.44, 5.866], [3.476, 9.358, 5.74], [0.119, 4.393, 5.583], [10.071, 3.192, 6.577], [0.259, 3.604, 11.5], [9.642, 1.796, 5.865], [0.574, 0.648, 8.365], [3.059, 8.526, 11.936], [9.114, 1.468, 10.153], [8.322, 1.644, 14.27], [8.234, 5.179, 7.479], [8.52, 9.688, 11.649], [5.866, 0.78, 7.368], [6.586, 5.93, 24.339], [4.869, 10.423, 20.11], [4.837, 7.044, 24.048], [8.452, 7.048, 21.414], [6.584, 4.557, 25.811], [5.106, 4.568, 21.659], [1.338, 3.267, 25.439], [6.915, 9.207, 17.877], [3.088, 4.558, 25.81], [7.956, 1.581, 17.147], [8.337, 8.517, 25.434], [2.872, 6.737, 20.335], [1.34, 9.772, 23.852], [2.902, 0.465, 22.21], [8.122, 7.623, 17.645], [9.505, 9.243, 18.343], [3.086, 5.93, 24.336], [3.086, 9.807, 25.811], [10.087, 0.684, 24.335], [10.087, 4.56, 25.811], [3.087, 2.117, 25.865], [6.587, 7.366, 25.864], [1.857, 3.979, 21.869], [1.338, 4.521, 23.855], [5.794, 8.799, 19.428], [9.905, 5.772, 22.029], [6.696, 4.044, 18.047], [3.267, 5.677, 22.166], [7.14, 8.633, 20.958], [8.335, 4.522, 23.856], [8.337, 3.266, 25.438], [10.115, 0.556, 22.256], [10.087, 2.118, 25.863], [3.086, 7.366, 25.861], [4.837, 1.795, 24.048], [10.087, 7.369, 25.862], [10.105, 4.07, 18.044], [6.628, 5.867, 22.117], [0.326, 3.151, 21.113], [8.335, 9.771, 23.851], [9.024, 6.55, 19.58], [9.706, 8.66, 21.534], [7.393, 6.995, 15.956], [3.578, 3.025, 21.848], [8.336, 7.046, 24.047], [2.241, 8.165, 21.498], [6.545, 0.642, 22.275], [5.374, 5.432, 18.057], [0.095, 1.448, 17.767], [5.804, 2.827, 20.754], [1.231, 9.795, 21.815], [6.586, 0.681, 24.338], [1.55, 9.585, 17.113], [1.891, 7.865, 15.095], [10.086, 9.81, 25.804], [1.338, 8.517, 25.435], [4.836, 9.768, 23.854], [1.338, 1.798, 24.048], [8.327, 10.301, 21.58], [9.983, 4.717, 20.136], [4.838, 4.519, 23.853], [6.588, 2.116, 25.864], [6.587, 9.808, 25.81], [4.837, 8.514, 25.437], [4.782, 2.181, 13.184], [8.336, 1.797, 24.047], [3.086, 0.681, 24.339], [7.22, 2.526, 19.304], [1.336, 7.046, 24.046], [4.718, 1.183, 21.546], [10.086, 5.932, 24.339], [4.838, 3.266, 25.437], [5.303, 1.444, 11.803], [10.139, 7.184, 16.76], [8.097, 0.836, 19.958], [1.62, 4.474, 11.862], [8.529, 9.703, 15.744], [8.296, 3.787, 20.269], [1.184, 10.37, 19.777], [3.922, 2.086, 17.79], [5.314, 8.313, 14.7], [2.967, 1.959, 19.191], [1.141, 6.624, 15.988], [0.861, 5.355, 14.912], [0.187, 2.873, 16.875], [6.074, 0.438, 15.456], [0.713, 9.254, 18.529], [4.989, 6.153, 16.271], [1.156, 5.31, 8.834], [6.623, 6.852, 18.749], [4.141, 3.745, 17.36], [5.52, 1.588, 18.191], [1.219, 7.731, 19.12], [4.131, 7.746, 19.162], [1.797, 3.278, 16.704], [3.388, 1.069, 16.535], [2.19, 6.088, 17.218], [0.329, 1.631, 15.181], [4.459, 5.274, 19.924], [7.708, 0.671, 15.716], [3.634, 9.413, 15.534], [1.567, 5.196, 20.218]]}, "structure_after_r2SCAN": {"cell_angstrom": [10.5, 10.5, 31.0], "elements": "O O Si O O O O O O Si Si Si Si O O Si O Si O O O Si Si O O Si O O Si O O O O Si O Si Si O O Si O O O O O O O O Si O O O Si O O O O Si Si Si Si O Si Si O O O O O Si O O Hf O O Hf O Hf Hf O O O Hf Hf O O Hf O Hf O Hf O O O Hf O Hf O O O O O Hf O O O O O O O O O O O O O O O O Hf O O Hf Hf O O O Hf O O Hf Hf O O O Hf O O Hf Hf O Hf Hf Hf Tc O O O O O O Tc O O Tc O Tc O Tc O Na O O O O O O O O O O Tc Na O", "tags": "110010010100100011101110111010101001111001101001011001010110000100111010212121212121211122222212111112212222111211112111111211222211222212212122111111111111111111111111111111", "positions_angstrom": [[4.274, 5.277, 11.819], [4.399, 8.672, 9.723], [0.344, 5.976, 6.062], [9.718, 9.804, 5.251], [4.915, 2.409, 10.252], [4.152, 6.838, 7.749], [7.251, 0.693, 5.135], [9.711, 4.632, 10.686], [0.529, 8.757, 7.369], [8.091, 0.49, 10.676], [0.458, 9.596, 8.741], [3.5, 6.407, 6.322], [5.767, 5.933, 12.123], [6.832, 5.11, 6.612], [0.654, 3.058, 7.794], [5.507, 4.121, 6.48], [6.956, 10.384, 9.612], [9.421, 8.493, 11.024], [7.951, 5.582, 8.998], [6.113, 8.684, 7.754], [2.898, 2.055, 8.584], [4.06, 3.106, 9.062], [8.333, 5.552, 10.583], [4.323, 5.068, 5.865], [0.39, 8.245, 11.692], [1.83, 8.12, 10.966], [6.039, 6.004, 13.68], [5.189, 3.599, 7.988], [1.271, 2.016, 8.858], [5.562, 2.706, 5.608], [6.994, 5.103, 11.384], [8.28, 10.356, 7.338], [7.113, 1.386, 11.768], [6.818, 10.139, 8.021], [4.544, 0.043, 5.218], [2.884, 5.186, 11.023], [5.857, 7.326, 14.702], [5.087, 10.1, 11.805], [9.652, 8.993, 9.477], [5.759, 1.071, 5.772], [3.595, 9.379, 7.369], [5.694, 7.395, 11.41], [3.216, 4.402, 9.608], [9.48, 6.137, 6.992], [9.581, 3.811, 15.235], [8.721, 3.647, 7.342], [3.735, 7.748, 5.36], [1.709, 9.113, 9.674], [0.486, 8.895, 5.735], [0.979, 2.567, 10.331], [8.69, 7.061, 11.024], [1.92, 6.02, 6.54], [4.563, 8.34, 8.173], [10.117, 2.938, 12.672], [1.916, 9.595, 5.29], [2.167, 6.574, 10.462], [0.292, 7.362, 5.166], [4.623, 8.599, 11.355], [9.739, 2.561, 14.199], [8.717, 0.44, 5.866], [3.476, 9.358, 5.74], [0.119, 4.393, 5.583], [10.071, 3.192, 6.577], [0.298, 3.601, 11.405], [9.642, 1.796, 5.865], [0.574, 0.648, 8.365], [3.094, 8.469, 11.899], [9.092, 1.498, 10.082], [8.327, 1.712, 14.189], [8.234, 5.179, 7.479], [8.544, 9.706, 11.625], [5.866, 0.78, 7.368], [6.716, 6.336, 23.83], [5.018, 10.887, 19.56], [4.967, 7.45, 23.54], [8.573, 7.47, 20.917], [6.714, 4.963, 25.303], [5.235, 4.961, 21.178], [1.468, 3.672, 24.931], [7.096, 9.822, 17.302], [3.218, 4.964, 25.301], [8.126, 1.85, 16.876], [8.467, 8.923, 24.926], [3.016, 7.149, 19.867], [1.47, 10.178, 23.344], [3.035, 0.852, 21.692], [8.285, 8.121, 16.988], [9.764, 9.527, 17.901], [3.216, 6.336, 23.828], [3.216, 10.213, 25.302], [10.217, 1.09, 23.826], [10.217, 4.966, 25.303], [3.217, 2.522, 25.357], [6.717, 7.772, 25.355], [1.98, 4.384, 21.373], [1.468, 4.927, 23.347], [5.967, 9.295, 18.901], [10.019, 6.179, 21.522], [6.836, 4.577, 17.603], [3.399, 6.07, 21.666], [7.269, 9.064, 20.414], [8.465, 4.928, 23.348], [8.467, 3.672, 24.93], [10.256, 0.977, 21.728], [10.217, 2.524, 25.355], [3.216, 7.772, 25.353], [4.967, 2.201, 23.54], [10.217, 7.775, 25.354], [10.351, 4.483, 17.586], [6.744, 6.277, 21.606], [0.429, 3.594, 20.604], [8.465, 10.177, 23.342], [9.156, 6.972, 19.089], [9.827, 9.068, 21.048], [7.342, 7.583, 15.35], [3.685, 3.412, 21.322], [8.466, 7.452, 23.539], [2.329, 8.544, 20.997], [6.67, 1.036, 21.777], [5.485, 5.982, 17.638], [0.358, 1.851, 17.609], [5.949, 3.233, 20.294], [1.356, 10.199, 21.318], [6.716, 1.087, 23.83], [1.71, 10.025, 16.526], [1.708, 8.342, 14.446], [10.216, 10.216, 25.296], [1.468, 8.923, 24.927], [4.966, 10.174, 23.346], [1.468, 2.204, 23.54], [8.458, 10.723, 21.094], [10.143, 5.169, 19.604], [4.968, 4.925, 23.345], [6.718, 2.522, 25.356], [6.717, 10.214, 25.302], [4.967, 8.92, 24.929], [4.426, 2.033, 12.969], [8.466, 2.203, 23.539], [3.216, 1.087, 23.831], [7.319, 2.936, 18.812], [1.466, 7.452, 23.538], [4.847, 1.587, 21.058], [10.216, 6.338, 23.831], [4.968, 3.671, 24.928], [5.33, 1.392, 11.741], [10.113, 7.434, 16.169], [8.171, 1.277, 19.488], [1.665, 4.443, 11.778], [8.833, 9.87, 15.444], [8.424, 4.247, 19.695], [1.511, 10.615, 19.24], [4.059, 2.626, 17.123], [5.159, 8.502, 13.842], [3.088, 2.442, 18.498], [0.978, 6.965, 15.135], [0.475, 5.944, 13.88], [0.38, 3.153, 16.553], [6.145, 0.49, 15.205], [0.984, 9.571, 17.967], [4.92, 6.886, 15.954], [0.958, 5.302, 8.914], [6.822, 7.398, 18.128], [4.34, 4.303, 16.746], [5.636, 2.122, 17.626], [1.563, 8.008, 18.386], [4.368, 8.127, 18.72], [1.97, 3.554, 16.21], [3.656, 1.573, 15.845], [2.096, 6.187, 16.127], [0.373, 1.786, 15.016], [4.593, 5.662, 19.434], [7.746, 0.691, 15.65], [3.619, 9.772, 14.934], [1.716, 5.614, 19.713]]}, "run_times": ["melt and quench of 2 cells with the learned potential PET-MAD, 64 runs (174 atoms): 2,402 to 5,936 s each on 4 vCPUs (AMD EPYC, Intel Xeon).", "r²SCAN relaxation, 128 runs (174 atoms): 200 to 1,229 s each on 16 vCPUs (AMD EPYC, Intel Xeon).", "HSE06 single point, 3 runs (174 atoms): 1,116 to 1,695 s each on 16 vCPUs (Intel Xeon)."]}